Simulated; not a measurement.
{"subject": "Diffusion of one Ag adatom on Co(0001) under 1.5% of biaxial tension", "series": ["Adatoms on Co(0001) under 1.5% of biaxial tension, in which the adatom changes", "Ag adatoms on Co(0001), under strain, in which the biaxial strain changes"], "substrate": "The cell has Co₆₄ and one adatom, in 10.21 × 10.21 Å at 60°, and is 22.0 Å high. It was cut from the hcp crystal (a = 2.516 Å in RPBE, and r²SCAN+rVV10's c/a of 1.626), with close-packed rows along x, and its lowest 32 atoms are held. In RPBE the slab's moments of over 0.3 μB are all parallel. The clean slab was relaxed in each semilocal method, also from one random shake, which found nothing lower by over 0.02 eV. No other reconstruction was tried, whatever the real face does.", "method": {"RPBE": "Plane-wave PAW in the DFT code, with a cutoff of 420 eV (the middle of a smooth one), 3 × 3 k-points centred on Γ, Gaussian smearing of 0.15 eV extrapolated to zero, and a dipole correction. Spin is collinear, with a free moment. Each site and saddle is converged to 0.03 eV/Å on DFT's own forces, and each saddle's DFT curvature along its path is negative or nearly zero, unless a doubt says otherwise. Forces had an SCF tolerance of 1e-6 eV an atom, which is looser than the default. Each energy had the default, and the program's search for lower electronic states. In a magnetic slab that search keeps the order of the slab's moments.", "r²SCAN+rVV10": "Converged in the same way at its own lattice constant (-2.1%), with a cutoff of 510 eV. Its points began at RPBE's, and it had no search of its own for other sites or paths.", "search": "The learned potential PET-OMat-S v1.0.0, corrected to this case's 13 RPBE points, proposed the structures. From 6 unlike places it found 2 sites and traced 1 path between sites, and 5 exchanges with one surface atom, of which DFT followed the lowest if it came within about 0.6 eV of the hops. Every energy here is DFT's, but which sites a saddle joins, and the stability of each point in other directions, rest on that corrected potential. An exchange that DFT didn't follow can still end far below the adatom's lowest site.", "left_out": "The energies have no zero-point or thermal part, and no spin–orbit coupling. The cell is neutral, and the surface has no defects but those named."}, "known_errors": ["No measurement on a strained, capped, alloyed or partly covered metal was compared. Against 87 measured barriers on flat faces, mostly of metals, r²SCAN+rVV10's median error is 26% (0.08 eV), more often too high than too low, which misses our mark of 20%. Between cases that share an adatom or a substrate and differ by over 0.1 eV, it has the right order in 169 of 186 pairs, with a mean error of 47% of the mean difference. The measurements have errors too, and those of different laboratories sometimes differ severalfold. On the 67 that all three have, the median errors are 25% in r²SCAN+rVV10, 26% in PBEsol and 19% in RPBE.", "Against 26 measured adsorption energies of metal atoms, nearly all on metals, r²SCAN+rVV10's median error is 26% (0.53 eV; always guessing the measured median gives 15%), and it binds too strongly in 21. That misses our mark of 10%.", "A harder search from other starts, begun on another potential, was made for 24 random cases of this sort. It changed none of 31 barriers by over 0.03 eV, and 2 more had a value in only one of the searches. Rearranged structures are only met by chance, and it met one over 0.1 eV below the usual search's lowest in 1 of those cases. In one its lowest site was 1.6 eV (20%) higher.", "In 15 random cases on flat metals, two more layers with a finer k-mesh and more vacuum changed barriers by a mean of 0.01 eV (2% of their mean size) and at most 0.03 eV, and adsorption energies by a mean of 0.04 eV (1% or less of their mean size) and at most 0.14 eV. In 1 case the larger cell gave no barrier. In one more the two cells' lowest sites were unlike structures, 2.8 eV apart.", "In 11 random cases on flat metals, a wider cell changed barriers by a mean of 0.01 eV (3% of their mean size) and at most 0.07 eV, and adsorption energies by a mean of 0.04 eV (1% of their mean size) and at most 0.11 eV. In one more the two cells' lowest sites were unlike structures, 1.1 eV apart."], "meanings": "An adsorption energy is from the clean slab and the free atom, and is negative where the atom binds. A barrier for hopping is the highest saddle on the lowest route that was found from the adatom's lowest site to a copy of it, less that site's energy. A structure counts as rearranged, and not as a site, if an atom of the slab has left its place, or if the adatom lies over 2 Å below where it would touch the slab from above (by covalent radii).", "energies_eV": {"barrier for hopping, in the easiest direction": {"RPBE": 0.038, "r²SCAN+rVV10": 0.045}, "adsorption energy": {"RPBE": -1.956, "r²SCAN+rVV10": -2.814}}, "rates_per_second": {"about": "At 25, 100, 250 and 400 °C, for crossing one copy of that saddle from the site that its barrier counts from, by transition-state theory with no tunnelling or recrossing. Every method takes RPBE's prefactors, which treat the adatom alone, on a held slab, as a quantum harmonic oscillator. The prefactors haven't been checked against measurements, and an error of 0.1 eV in a barrier changes a rate 49-fold at 25 °C and 5.6-fold at 400 °C.", "hopping, in the easiest direction": {"prefactor": "9.5e11, 9.5e11, 9.5e11, 9.5e11 (from vibrations of 1.3, 1.3 and 3.6 THz at the site, and 1.7 and 3.6 THz across the saddle)", "RPBE": "2.2e11, 2.9e11, 4.1e11, 4.9e11", "r²SCAN+rVV10": "1.6e11, 2.3e11, 3.5e11, 4.4e11"}}, "routes_in_RPBE": {"barrier for hopping, in the easiest direction": "Routes of this height span the whole plane. On the corrected potential one of them has 2 moves, of 1.4 and 1.5 Å, and advances by (2.5, 0.0) Å."}, "sites_and_saddles_in_RPBE": {"lowest site": {"place": "an hcp hollow (above an atom of the second layer)", "nearest_neighbours_A": "1 Co at 2.66, 2 Co at 2.67", "height_over_the_clean_slab's_outermost_atom_A": 2.21, "most_displaced_atom_of_the_slab": "Co, by 0.02 Å", "adatom's_Bader_charge_e": -0.03, "adatom's_Hirshfeld_moment_muB_along_the_top_layer's": 0.0, "change_in_the_work_function_eV": -0.46, "atoms_around_the_adatom_A": "Ag 0.00 0.00 0.00; Co -1.29 -0.74 -2.21; Co 1.29 -0.74 -2.21; Co 0.00 1.49 -2.21; Co 0.00 -2.94 -2.20; Co -2.55 1.47 -2.20; Co 2.55 1.47 -2.20; Co 0.00 0.00 -4.16"}, "saddle of the hop": {"energy_over_the_lowest_site_eV": 0.038, "place": "a bridge", "nearest_neighbours_A": "2 Co at 2.60, 1 Co at 3.07, 1 Co at 3.11", "height_over_the_clean_slab's_outermost_atom_A": 2.22, "most_displaced_atom_of_the_slab": "Co, by 0.05 Å", "adatom's_Bader_charge_e": -0.02, "adatom's_Hirshfeld_moment_muB_along_the_top_layer's": -0.01, "change_in_the_work_function_eV": -0.46, "adatom's_rough_share_of_the_motion_along_the_path": 0.99, "atoms_around_the_adatom_A": "Ag 0.00 0.00 0.00; Co -0.68 1.12 -2.25; Co 0.63 -1.15 -2.25; Co 1.86 1.08 -2.19; Co -1.91 -1.10 -2.18; Co 0.62 3.30 -2.22; Co 3.17 -1.12 -2.22; Co -3.22 1.09 -2.22; Co -0.66 -3.34 -2.22"}, "other site 1": {"energy_over_the_lowest_site_eV": 0.007, "place": "an fcc hollow (above no atom of the second layer)", "nearest_neighbours_A": "1 Co at 2.66, 2 Co at 2.67", "height_over_the_clean_slab's_outermost_atom_A": 2.22, "most_displaced_atom_of_the_slab": "Co, by 0.02 Å", "adatom's_Bader_charge_e": -0.03, "adatom's_Hirshfeld_moment_muB_along_the_top_layer's": -0.02, "change_in_the_work_function_eV": -0.46, "atoms_around_the_adatom_A": "Ag 0.00 0.00 0.00; Co 1.28 0.74 -2.22; Co -1.29 0.74 -2.22; Co -0.01 -1.49 -2.22; Co -0.01 2.93 -2.20; Co 2.54 -1.47 -2.20; Co -2.55 -1.47 -2.20"}}, "clean_surface": {"work_function_eV": {"RPBE": 4.68, "r²SCAN+rVV10": 5.02}, "top_layer's_d_band_centre_from_the_Fermi_level_eV": {"RPBE": {"Co": -1.34}}, "largest_Hirshfeld_moment_of_an_atom_muB": {"RPBE": 1.81, "r²SCAN+rVV10": 1.88}}, "free_atom": {"moment_muB": {"RPBE": 1.0, "r²SCAN+rVV10": 1.0}}, "run_times": ["r²SCAN+rVV10 relaxation of a bulk metal in the DFT code (2 atoms): 14 s on 8 vCPUs (AMD EPYC).", "r²SCAN+rVV10 relaxation of a clean slab (64 atoms): 368 s on 16 vCPUs (AMD EPYC).", "RPBE relaxation of a bulk metal in the DFT code (2 atoms): 13 s on 8 vCPUs (AMD EPYC).", "RPBE relaxation of a clean slab, 2 runs (64 atoms): 44 to 625 s each on 16 vCPUs (AMD EPYC, Intel Xeon).", "search for sites and paths on the learned potential PET-OMat-S v1.0.0 (65 atoms): 111 s on 8 vCPUs (AMD EPYC).", "RPBE single points that steer the search in the DFT code, 4 runs (65 atoms): 61 to 321 s each on 16 vCPUs (AMD EPYC, AMD EPYC 9755, Intel Xeon).", "search for sites and paths on the learned potential PET-OMat-S v1.0.0, corrected to the DFT points so far, 2 runs (65 atoms): 142 to 161 s each on 8 vCPUs (AMD EPYC, Intel Xeon).", "RPBE points that settle a minimum, and its search for lower states, in the DFT code, 2 runs (65 atoms): 192 to 217 s each on 16 vCPUs (AMD EPYC, Intel Xeon).", "RPBE points that settle a saddle, and its search for lower states, in the DFT code (65 atoms): 1,290 s on 16 vCPUs (Intel Xeon).", "RPBE single point of a clean slab, with the search for lower states, in the DFT code (64 atoms): 212 s on 16 vCPUs (Intel Xeon).", "RPBE states of a free atom in the DFT code (1 atoms): 10 s on 8 vCPUs (AMD EPYC).", "RPBE single points for the adatom's vibrations in the DFT code, 2 runs (65 atoms): 318 to 402 s each on 16 vCPUs (AMD EPYC 9755, Intel Xeon 6975P-C).", "r²SCAN+rVV10 single point of a clean slab, with the search for lower states, in the DFT code (64 atoms): 313 s on 16 vCPUs (AMD EPYC).", "r²SCAN+rVV10 states of a free atom in the DFT code (1 atoms): 31 s on 8 vCPUs (AMD EPYC).", "r²SCAN+rVV10 points that settle a minimum, and its search for lower states, in the DFT code, 2 runs (65 atoms): 318 to 724 s each on 16 vCPUs (AMD EPYC, Intel Xeon).", "r²SCAN+rVV10 points that settle a saddle, and its search for lower states, in the DFT code (65 atoms): 468 s on 16 vCPUs (Intel Xeon)."]}